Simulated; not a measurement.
{"formula": "Ag2Al2SeS3", "space_group": "C2", "property": "vacancy", "of": {"defect": "S vacancy", "site": ["S", "4c", 0.2508, 0.267, 0.7026], "charge": 0}, "method": {"name": "r²SCAN supercell, relaxed in a fixed cell", "program": "our DFT code", "known_error": "In 25 pure metals the vacancy's energy was 0.3 eV from the measured one on average and up to 1.1 eV off, and five vacancies other than O's in compounds with a gap were 0.2 to 1.1 eV too low; no alloy or metallic compound was checked, and of magnetic compounds only two oxides, whose O vacancies were 0.3 and 0.9 eV too high."}, "notes": ["It is in a supercell of 64 atoms that repeats every 11.7 Å.", "In the compound the chemical potential of S is at most its element's, and wherever it is lower, the vacancy costs less by as much.", "Only the neutral defect was calculated, though in a crystal with a gap a charged one may cost less.", "An element's sites are numbered in the order in which the structure lists them.", "The remaining notes are on the crystal's structure and ground state.", "r²SCAN puts Cu's and Ag's filled d levels too high, so such a compound's gap is typically 0.6 to 1.1 eV too narrow, and can close."], "values": {"formation_energy_with_its_atom_put_in_its_element_eV": 3.09, "the_same_with_no_atom_moved_eV": 4.44, "element_as": "orthorhombic S₈ (space group Fddd)", "change_of_net_moment_muB": 0.0}, "structure": {"cell": {"a": 11.923, "b": 5.751, "c": 5.847, "beta": 118.53}, "sites": [["Ag", "4c", 0.1339, 0, 0.871], ["Al", "4c", 0.127, 0.5177, 0.3822], ["Se", "2a", 0, 0.2957, 0], ["S", "2b", 0, 0.7198, 0.5], ["S", "4c", 0.2508, 0.267, 0.7026]], "relaxed_in": "r²SCAN", "starting_structure": "a calculated one from the Open Quantum Materials Database"}, "ground_state": {"method": "r²SCAN", "program": "our DFT code", "energy_above_hull_meV_per_atom": 3, "magnetic_order": "none"}, "repeats": [{"of": "a vacancy", "report": ["Vacancy of S, by VASP in r²SCAN, with the atoms where our DFT code left them: 3.12 eV, against orthorhombic S₈ (space group Fddd). VASP was run without spin, since the first relaxation ended with no moment, so it doesn't check the moment.", "It ran on the relaxation's k-points, where it gave 3.11 eV, and takes the first calculation's correction for finer ones. Its own bands weren't checked for crowding by electrons or holes.", "The repeat keeps the first calculation's atoms and supercell, so it doesn't show whether a lower form was missed, or test the supercell's size."]}], "notes_on_the_results": {"notes": ["Of the sites that DFT relaxed, the cheapest is S2.", "Relaxing moves the nearest atoms: 2 Al by 0.15 Å inwards; 2 Ag by 1.07 Å inwards on average. The distances that shorten by 0.4 Å or more, to under 3.6 Å, are 1 Ag–Ag from 3.77 to 2.65 Å, 2 Ag–Al from 4.10 to 2.85 Å, 1 Ag–Al from 3.79 to 2.87 Å, 1 Ag–Al from 3.91 to 2.87 Å, 1 Ag–Ag from 3.97 to 3.50 Å and 1 Ag–Ag from 4.13 to 3.59 Å.", "The crystal's gap in r²SCAN is 2.31 eV, and the vacancy leaves no level deep in it, and no free electrons or holes. Its empty levels lie down to about 0.2 eV under the conduction band, and its filled levels lie in the valence band or near it, so any electrons that it frees lie that low, which doesn't rule out a deep donor.", "A learned potential (PET-OMat) gave DFT its first guesses. It also pushed the atoms around this vacancy to look for other minima, and the lowest that it reached in that way led DFT to the same energy as another starting structure. From the undistorted crystal, DFT reached the same energy. Also relaxed: S1, 0.04 eV higher (its largest move is Ag's 1.05 Å and its shortest new contact is Ag–Ag at 2.69 Å)."]}, "run_times": {"this_property": ["The learned potential PET-OMat, relaxations of a supercell with a vacancy (63 atoms, 2 defect positions): 73 s on 16 vCPUs (AMD EPYC).", "Our DFT code, r²SCAN relaxation in a fixed cell, 6 runs (5 k-points): from 28 s (64 atoms, 5 steps) to 55 s (63 atoms, 11 steps) on 16 vCPUs (AMD EPYC), summing to 3.8 min.", "Our DFT code, r²SCAN single point, 14 runs (63 atoms): from 17 s (5 k-points) to 61 s (20 k-points) on 16 vCPUs, summing to 7.1 min.", "Our DFT code, r²SCAN single point, 2 runs (8 atoms): 10 s (40 k-points) and 26 s (160 k-points) on 4 vCPUs.", "Together these used 3.3 vCPU-hours.", "Its runs, timed or not, include those on the perfect crystal, but not any shared ones behind its element's energy."]}}